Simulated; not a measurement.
{"formula": "Ca2Mg2GeSi", "space_group": "P4mm", "property": "point defect", "of": {"defect": "B on Ge's site"}, "method": {"name": "r²SCAN supercell at one k-point, searched from several starting structures in PBEsol, corrected for its size, and set against HSE06's band edges", "program": "VASP 6.6.1, with our DFT code for the band edges and the permittivity, and pydefect 0.10.1 for the correction", "known_error": "Twenty-four acceptors' levels were 0.26 eV from measured ones on average, and mostly too deep; formation energies were 0.5 eV off for Schottky and Frenkel pairs, nearly all in halides, and a like calculation of neutral oxygen vacancies was 0.8 eV off."}, "notes": ["Charges from +1 to −1 were calculated, in a supercell of 48 atoms whose images lie 11.4 Å apart. There, at one mean-value k-point, away from Γ, VASP relaxed eight defect structures with PBEsol, and then, with r²SCAN, the best at each charge that the defect held. A relaxation stops, often at its first step in the second functional, once it is predicted to gain under 4 meV more in the first or 8 meV in the second, and that gain is counted. One that runs out of steps may have up to 50 meV left. The size correction (after Kumagai and Oba) uses a static permittivity of 23 to 27 by axis, from our DFT code's perturbation theory with r²SCAN. That functional gives this crystal a direct gap of only 0.32 eV, so the permittivity is a rough one, from a coarse k-mesh that avoids the points of high symmetry.", "Only the nearest neighbours are listed, so longer bonds may be left out."], "caution": "The crystal's structure or ground state is in some doubt; see the notes after the results.", "structure": {"cell": {"a": 4.391, "c": 7.295}, "sites": [["Ca", "1a", 0, 0, 0], ["Ca", "1b", 0.5, 0.5, 0.3086], ["Mg", "2c", 0.5, 0, 0.6554], ["Ge", "1a", 0, 0, 0.4214], ["Si", "1b", 0.5, 0.5, 0.8853]], "relaxed_in": "r²SCAN", "starting_structure": "a calculated one from the Open Quantum Materials Database"}, "values": {"host_band_gap_eV": 0.5, "stable_charges": [0, -1], "transition_levels": [{"charges": "0/-1", "above_valence_band_eV": 0.01, "below_conduction_band_eV": 0.48, "kind": "shallow acceptor"}], "formation_energy_with_fermi_level_at_valence_band_top_eV": {"0": 1.83, "-1": 1.84}, "formation_energy_with_fermi_level_in_mid_gap_eV": 1.59, "growth_for_these_energies": {"favours_the_defect": "most", "chemical_potentials_from_elements_at_0_K_eV": {"B": -0.52, "Ge": -1.66}, "in_equilibrium_with": ["the phases into which the crystal would decompose, in its place", "solid CaMgGe from the Materials Project", "solid CaB₄ from the Materials Project", "solid Ca₂Ge from the Materials Project", "solid CaMg₂ from the Materials Project"]}}, "ground_state": {"method": "r²SCAN", "program": "our DFT code", "energy_above_hull_meV_per_atom": 24, "magnetic_order": "none"}, "notes_on_the_results": {"notes": ["Aligned by the mean electrostatic potential, HSE06's valence-band top lies 0.16 eV below r²SCAN's, and its conduction-band bottom 0.06 eV above r²SCAN's, whose gap is 0.27 eV with the supercell's settings. Unless it is said below, a deep level stays put while those edges move, so its depth changes by that edge's shift.", "The level (0/−1) is shallow: no deeper state of its hole was found by a search that began in PBEsol, and a hydrogen-like model with a calculated band mass of 0.53 free-electron masses binds it by roughly 0.011 eV.", "At a charge of −1, it has 4 Mg at 2.53 Å and 5 Ca at 3.08 to 3.18 Å, where Ge had 4 Mg at 2.78 Å and 5 Ca at 3.07 to 3.21 Å.", "These energies put the crystal 24 meV per atom above its competing phases of other formulas, which is within the functional's error, so it is taken as level with them, which narrows the chemical potentials' range or fixes them.", "The remaining notes are on the crystal's structure and ground state.", "In r²SCAN, a gap as narrow as this crystal's is often half the real one, or less."]}, "run_times": {"this_property": ["Our DFT code, r²SCAN single point (6 atoms, 64 k-points): 7 s on 4 vCPUs (Intel Xeon).", "Our DFT code, HSE06 single point with band energies, 6 runs (6 atoms, 108 k-points): from 31 s (bands at 4 k-points) to 97 s (bands at 6 k-points) on 16 vCPUs, summing to 6.1 min.", "Our DFT code, r²SCAN single point with band energies (6 atoms, 128 k-points, bands at 4 k-points): 9 s on 4 vCPUs (Intel Xeon).", "Our DFT code, r²SCAN DFPT permittivity and Born charges with their ground state (6 atoms, 75 k-points): 3.2 min on 4 vCPUs (Intel Xeon).", "Our DFT code, r²SCAN DFPT Γ-point phonons with their ground state (6 atoms, 75 k-points): 10 min on 4 vCPUs (Intel Xeon).", "pydefect, finite-size charge corrections, 7 runs: 2 s each on 4 vCPUs (AMD EPYC), summing to 14 s.", "Its runs, timed or not, include those on the perfect crystal, and any on an element, but not those behind its hull of competing phases."]}}